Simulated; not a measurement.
{"step": "C2H5* + O* → C2H4* + OH*", "face": "Mo(110)", "about": "Part of a network of reactions for the thermal atomic layer deposition of Mo on itself. The slab was cut from the crystal at rev-vdW-DF2's lattice (a = 3.149 Å), and is 6.7 Å thick, with its lowest 50% of atoms held. In rev-vdW-DF2's tests of this slab with Cl, CO and an adatom, a finer k-mesh than the energies' moved an energy of adsorption by up to 0.03 eV (1.5%), a wider cell (where the site was the same) by 0.02 eV (0.8%), and more held layers by 0.02 eV (0.9%), where the percentages are of those energies' mean size. ", "method": "Plane-wave PAW DFT in our DFT code. rev-vdW-DF2 made the structures and vibrations, from starts that learned potentials proposed, and r²SCAN+rVV10, optB88-vdW and RPBE are single points on those structures. optB88-vdW is close kin to rev-vdW-DF2, so their agreement shows little, and RPBE has no dispersion, so it binds large fragments too weakly. A star marks what is adsorbed. Each fragment is alone in its cell on a clean face, where a film that grows is crowded and rough. Energies are electronic, with no zero-point energy unless they say so. The slab is Mo64, with its lowest 32 atoms held, in a cell of 1.12 nm² by 25 Å, with a dipole correction. Its k-mesh is 2×2 shifted for structures and 3×3 for energies, which are extrapolated from a Gaussian smearing of 0.2 eV. Each energy had a search for lower electronic states. rev-vdW-DF2's also tested for a magnet, and the other methods have spin only where it found one. Wavenumbers are with the slab held still, so by the reduced mass the stretch of a bond to one of its atoms is too low, by up to about half where that atom is much the lighter. Reactants and products are each at their lowest found, and apart, from runs that aren't among those timed here. Atoms count as bonded within 1.22 times the sum of their covalent radii plus 0.1 Å, and hollows of different stacking aren't told apart.", "search": "The learned potential PET-MAD began 18 scans and 40 guesses with the bonds half made, and refined the lowest, which it also tried at 24 other places. Another learned potential climbed from 32 copies of the lowest tops. DFT tried 3 of the lowest paths, and a lower one may exist. Moves between sites and conformers are taken to be faster than the step. One calculator jumped between all these structures, which is the likely cause of any warning on its trajectory's energy.", "known_errors": ["Against 15 barriers of small molecules on Ru, Rh, Ir and NiAl, derived from measurements (three are those of functionals that match molecular beams, one of them RPBE), the mean absolute error was 0.41 eV (46% of the mean size) in rev-vdW-DF2, 0.50 (55%) in r²SCAN+rVV10, 0.35 (39%) in optB88-vdW and 0.16 (18%) in RPBE. On average rev-vdW-DF2 put the 7 from the gas 0.56 eV (77%) too low, the 5 splittings on the surface 0.29 eV (31%) too low and the 3 recombinations 0.28 eV (22%) too high. In rev-vdW-DF2, 29 differences between them of over 0.2 eV (0.87 on average) were 58% off, and 86% had the right sign. So rev-vdW-DF2 missed our pass mark (0.2 eV and 25%, with differences under 50% off and 85% right in sign). RPBE met it. Trends between faces are barely tested. No measured case had a halogen, a precursor or a large ligand, or was on Mo or a silicide.", "A random 162 steps were searched again on PET-MAD alone, about three times as hard and from another seed. In rev-vdW-DF2 its top was over 0.1 eV lower (about 14% of a typical barrier) in 24, and that much higher in 11. Only 10 of the lower ones were converged saddles that lead to the products, and those were at most 0.5 eV lower.", "As a test of the program alone, VASP made r²SCAN+rVV10 single points on the same structures for 1099 steps of smaller fragments without spin. Its barriers differed from our DFT code's by a mean 0.004 eV (0.6% of their mean size), and by at most 0.03."], "outcome": "The top is a saddle that was converged on DFT's forces, with a negative curvature along its mode. DFT relaxations from its two sides gave the structures before and after it. Those could stop at 0.05 eV/Å, so either may be a shelf and no true minimum.", "top_above_the_reactants_eV": {"rev-vdW-DF2": 1.26, "r²SCAN+rVV10": 1.32, "optB88-vdW": 1.31, "RPBE": 1.32, "range": "0.06 eV, 5% of their mean size (0.06 eV without RPBE)"}, "reaction_energy_eV": {"rev-vdW-DF2": 0.57, "r²SCAN+rVV10": 0.56, "optB88-vdW": 0.61, "RPBE": 0.68, "range": "0.12 eV, 20% of their mean size (0.05 eV without RPBE)", "signs": "agree"}, "rates": {"about": "By transition-state theory, at kT/h over the highest in free energy of the top and the two sides, with no tunnelling, diffusion or count of equivalent paths. Where two fragments meet, a constant is per site, and is to be multiplied by both coverages. The adsorbate's atoms vibrate harmonically on a rigid slab, with imaginary modes and those under 50 cm⁻¹ raised to that, which understates the entropy of what is loosely bound.", "°C": [200, 300, 400], "forward": {"rev-vdW-DF2_zero_point_change_to_the_top_eV": -0.16, "rev-vdW-DF2_prefactor_over_the_top_at_300_°C_per_s": "6.5e+12", "log10_rate_constant_per_s": {"rev-vdW-DF2": [1.0, 3.1, 4.6], "r²SCAN+rVV10": [0.4, 2.6, 4.2], "optB88-vdW": [0.4, 2.6, 4.2], "RPBE": [0.3, 2.6, 4.2], "range": [0.7, 0.5, 0.4], "range_without_RPBE": [0.6, 0.5, 0.4]}}, "backward": {"rev-vdW-DF2_zero_point_change_to_the_top_eV": -0.13, "rev-vdW-DF2_prefactor_over_the_top_at_300_°C_per_s": "8.3e+12", "log10_rate_constant_per_s": {"rev-vdW-DF2": [6.9, 8.0, 8.8], "r²SCAN+rVV10": [6.2, 7.4, 8.2], "optB88-vdW": [6.7, 7.8, 8.6], "RPBE": [7.4, 8.4, 9.1], "range": [1.2, 1.0, 0.9], "range_without_RPBE": [0.7, 0.6, 0.6]}}}, "in_rev-vdW-DF2": {"apart": {"C2H5*": "C to 3 Mo; H to 1 Mo (×3); C to 1 Mo", "O*": "O to 3 Mo", "C2H4*": "C to 2 Mo; H to 1 Mo (×2); C to 3 Mo", "OH*": "O to 3 Mo"}, "along_the_path": {"before": {"eV_against_the_top_on_the_structures_mesh": -1.32, "parting_C4–H7_Å": 1.14, "forming_H7–O8_Å": 2.35, "bonded": "C to 3 Mo; H to 1 Mo (×3); C to 1 Mo; O to 3 Mo"}, "top": {"eV_against_the_top_on_the_structures_mesh": 0.0, "parting_C4–H7_Å": 1.67, "forming_H7–O8_Å": 1.18, "bonded": "C to 3 Mo; C to 1 Mo; O to 3 Mo"}, "after": {"eV_against_the_top_on_the_structures_mesh": -0.44, "parting_C4–H7_Å": 3.19, "forming_H7–O8_Å": 0.97, "bonded": "C to 3 Mo; C to 1 Mo; O to 3 Mo"}}, "at_the_top": {"bonds_to_the_slab_Å": {"C1–Mo(s)": [2.2, 2.54, 2.54], "C4–Mo(s)": [2.29], "O8–Mo(s)": [2.16, 2.16, 2.18]}, "own_bonds_Å": {"C1–H2": 1.13, "C1–H3": 1.13, "C1–C4": 1.51, "C4–H5": 1.1, "C4–H6": 1.1, "H7–O8": 1.18}, "bader_charge_e": -1.43, "bader_charges_e": {"C1": -0.41, "H2": -0.01, "H3": -0.01, "C4": -0.3, "H5": 0.03, "H6": 0.03, "H7": 0.42, "O8": -1.16}, "work_function_eV": {"clean": 4.84, "with_it": 4.49}, "d_band_centre_of_the_bonded_atoms_when_clean_eV": -0.21, "largest_move_of_a_slab_atom_Å": 0.08, "wavenumbers_cm-1": "1129i 130 191 255 283 311 382 435 464 609 643 784 897 996 1006 1064 1167 1245 1279 1387 2644 2675 2961 3035", "structure_Å": "C1 0.00 0.00 1.84; H2 -0.04 -1.08 2.17; H3 1.00 0.39 2.17; C4 -1.16 0.82 2.35; H5 -0.85 1.71 2.91; H6 -1.89 0.22 2.91; H7 -2.40 1.70 1.64; O8 -3.33 2.36 1.36; Mo(s) 1.63 0.75 0.05; Mo(s) -0.16 -1.79 0.05; Mo(s) -1.05 0.74 0.06; Mo(s) -3.84 0.73 0.03; Mo(s) -4.77 3.37 0.06; Mo(s) -1.97 3.37 0.03"}}, "run_times": ["a search for a fragment's poses with the learned potential PET-MAD (71 atoms): 98 s on 16 vCPUs (AMD EPYC).", "a search for a step's saddles with the learned potential PET-MAD (72 atoms): 935 s on 16 vCPUs (AMD EPYC).", "rev-vdW-DF2 search for a saddle and its ends in our DFT code, with the learned potential PET-MAD choosing the steps, 2 runs (72 atoms): 405 to 562 s each on 16 vCPUs (AMD EPYC).", "rev-vdW-DF2 relaxation of a slab in our DFT code (64 atoms): 29 s on 16 vCPUs (AMD EPYC).", "rev-vdW-DF2 single point on a slab in our DFT code, with a search for lower electronic states, 3 runs (64 to 72 atoms): 20 to 389 s each on 16 vCPUs (AMD EPYC).", "r²SCAN+rVV10 single point on a slab in our DFT code, with a search for lower electronic states, 2 runs (64 to 72 atoms): 123 to 166 s each on 16 vCPUs (AMD EPYC).", "optB88-vdW single point on a slab in our DFT code, with a search for lower electronic states, 2 runs (64 to 72 atoms): 41 to 58 s each on 16 vCPUs (AMD EPYC).", "RPBE single point on a slab in our DFT code, with a search for lower electronic states, 2 runs (64 to 72 atoms): 45 to 56 s each on 16 vCPUs (AMD EPYC).", "searches for saddles and their ends with a learned potential, and not DFT (72 atoms): 13 s on one shared H100.", "rev-vdW-DF2 force constants of an adsorbate by finite differences in our DFT code, 2 runs (72 atoms): 388 to 463 s each on 16 vCPUs (AMD EPYC)."]}